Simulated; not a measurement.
{"formula": "C22H24N4O4Zn", "space_group": "P-1", "property": "spin–orbit splittings at the band edges", "method": {"name": "r²SCAN with spin–orbit coupling", "program": "dft", "known_error": "In our tests on 11 semiconductors with no atom heavier than tellurium, r²SCAN's split-off energies were typically 5% under the measured ones (in Carrier and Wei, arXiv:cond-mat/0403409), while its gaps are usually too narrow, and its spin splittings have had only one test against measurement (Sakano et al., arXiv:1205.3005)."}, "notes": ["The bands, and so the gap, were made self-consistent with spin–orbit coupling, with no atom moved.", "The crystal has an inversion, which with time reversal keeps every level twofold, so no band's spins are split.", "Coordinates of k are in the reciprocal axes of the conventional cell.", "The remaining notes are on the crystal's structure and ground state.", "The gap in r²SCAN+rVV10 is typically 20 to 30% too narrow, by our tests."], "values": {"r²SCAN_gap_without_the_coupling_eV": 1.49, "r²SCAN_gap_with_the_coupling_eV": 1.49, "valence_top_at": "near k = (0.15, 0.15, 0.25)", "conduction_bottom_at": "near k = (0.49, 0.02, 0.01)", "valence_spin_splitting_meV": 0, "valence_spin_splitting_coefficient_α_eV_Å": 0, "conduction_spin_splitting_meV": 0, "conduction_spin_splitting_coefficient_α_eV_Å": 0}, "structure": {"cell": {"a": 6.21, "b": 9.044, "c": 10.099, "alpha": 86.32, "beta": 70.27, "gamma": 87.69}, "sites": [["N", "2i", 0.0613, 0.5457, 0.443], ["N", "2i", 0.2826, 0.1242, 0.8405], ["H", "2i", 0.0217, 0.3844, 0.2403], ["H", "2i", 0.1126, 0.1223, 0.6976], ["H", "2i", 0.2138, 0.0746, 0.3872], ["H", "2i", 0.2437, 0.2703, 0.3548], ["H", "2i", 0.224, 0.4714, 0.8382], ["H", "2i", 0.2478, 0.5165, 1.0012], ["H", "2i", 0.2711, 0.573, 0.5603], ["H", "2i", 0.2275, 0.7055, 0.1987], ["H", "2i", 0.4464, 0.145, 0.2459], ["H", "2i", 0.3962, 0.2796, 0.5138], ["H", "2i", 0.4569, 0.5768, 0.8433], ["H", "2i", 0.4796, 0.1365, 0.9685], ["Zn", "1a", 0, 0, 0], ["C", "2i", -0.0045, 0.713, 0.812], ["C", "2i", 0.1276, 0.1592, 0.2087], ["C", "2i", 0.1433, 0.701, 0.8919], ["C", "2i", 0.2357, 0.6003, 0.4625], ["C", "2i", 0.2655, 0.1644, 0.3057], ["C", "2i", 0.2622, 0.1629, 0.7149], ["C", "2i", 0.2736, 0.5571, 0.8928], ["C", "2i", 0.3698, 0.7402, 0.2273], ["C", "2i", 0.3925, 0.6979, 0.3573], ["C", "2i", 0.4197, 0.2504, 0.6138], ["C", "2i", 0.4647, 0.1712, 0.8674], ["O", "2i", 0.1344, 0.037, 0.1527], ["O", "2i", 0.1815, 0.802, 0.9617]], "relaxed_in": "r²SCAN+rVV10", "starting_structure": "a measured one from the Crystallography Open Database"}, "ground_state": {"method": "r²SCAN+rVV10", "program": "dft", "energy_above_hull_meV_per_atom": 210, "magnetic_order": "none"}, "notes_on_the_results": {"notes": ["Without the coupling, neither edge is a threefold level that lies clear of the other bands, so no split-off energy is given.", "The remaining notes are on the crystal's structure and ground state.", "Its volume ends 6% smaller than in the measured structure from which it began. The calculation leaves out thermal and zero-point expansion."]}, "run_times": {"this_property": ["r²SCAN single point, 2 runs (55 atoms): 8 s (20 k-points) and 17 s (72 k-points) on 16 vCPUs (AMD EPYC).", "r²SCAN single point with band energies, 2 runs (55 atoms, 20 k-points): 15 s (bands at 60 k-points) and 20 s (bands at 85 k-points) on 16 vCPUs (AMD EPYC).", "r²SCAN+SOC single point with band energies (55 atoms, 20 k-points, with a search for the band edges over many further k-points): 39 s on 16 vCPUs (AMD EPYC).", "Together these used 26 vCPU-minutes."]}}